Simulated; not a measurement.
{"formula": "TaVO5", "space_group": "P2_1/c", "property": "point defect", "of": {"defect": "N on O's site", "site": ["O", "4e", 0.2045, 0.248, 0.3654]}, "method": {"name": "HSE06 supercell at one k-point, with the atoms held where r²SCAN left them after a search in PBEsol, and corrected for its size", "program": "VASP 6.6.1, with our DFT code for the band gap and the permittivities, and pydefect 0.10.1 for the correction", "known_error": "Only two deep acceptors' levels were checked, which were 0.06 and 0.13 eV deeper than measured."}, "notes": ["VASP then ran HSE06 on six of the defect's structures and on the perfect cell, with the atoms held. Those are the states that were stable in r²SCAN or might become so, and the hybrid hasn't tested any other charge. The valence-band top is the perfect cell's highest level, moved by r²SCAN's step from its k-point to the true top, and the gap of 3.6 eV is HSE06's by our DFT code. These values leave out spin–orbit coupling, which hardly changes the ground state's gap.", "In such a compound of Ta and V, HSE06's gap may be too wide as well as too narrow, and the levels' depths err with it.", "The remaining notes are on the crystal's structure and ground state.", "In our tests on thirteen oxides of pentavalent V, the gap in r²SCAN was from 13% narrower than the measured one to 30% wider, and more often wider."], "caution": "Some of these results are doubtful; see the notes after them.", "structure": {"cell": {"a": 13.778, "b": 5.53, "c": 13.901, "beta": 120.34}, "sites": [["Ta", "4e", 0.0587, 0.2472, 0.3578], ["Ta", "4e", 0.4413, 0.7486, 0.7991], ["V", "4e", 0.1544, 0.7406, 0.562], ["V", "4e", 0.3457, 0.2424, 0.9076], ["O", "4e", 0.0054, 0.5197, 0.2604], ["O", "4e", 0.0768, 0.7452, 0.1268], ["O", "4e", 0.1194, 0.5251, 0.9724], ["O", "4e", 0.128, 0.0237, 0.9925], ["O", "4e", 0.2045, 0.248, 0.3654], ["O", "4e", 0.2953, 0.7425, 0.1611], ["O", "4e", 0.3749, 0.522, 0.3669], ["O", "4e", 0.378, 0.0234, 0.3509], ["O", "4e", 0.423, 0.2371, 0.5499], ["O", "4e", 0.4971, 0.0192, 0.757]], "relaxed_in": "r²SCAN", "starting_structure": "a calculated one from the Materials Project"}, "values": {"host_band_gap_eV": 3.6, "stable_charges": null, "transition_levels": [{"charges": "+3/+2", "above_valence_band_eV": 1.12, "below_conduction_band_eV": 2.48}, {"charges": "+2/-1", "above_valence_band_eV": null, "below_conduction_band_eV": null}]}, "ground_state": {"method": "r²SCAN", "program": "our DFT code", "energy_above_hull_meV_per_atom": 0, "magnetic_order": "none"}, "notes_on_the_results": {"notes": ["Charges from +3 to −1 were calculated, in a supercell of 112 atoms whose images lie 11.1 Å apart. There, at one mean-value k-point, away from Γ, VASP relaxed 21 defect structures with PBEsol, and then, with r²SCAN, the best at each charge that the defect held. A relaxation stops, often at its first step in the second functional, once it is predicted to gain under 4 meV more in the first or 8 meV in the second, and that gain is counted. One that runs out of steps may have up to 50 meV left. The size correction (after Kumagai and Oba) uses a static permittivity of 25 to 44 by axis. Of three sites it is on the one that is lowest at a charge of −1, by 0.01 and 0.40 eV in PBEsol. Its other charges were started only there, and on another site its levels may differ. Of the ten sites that O has, only three were calculated.", "The study in r²SCAN has these doubts. The closed shell at a charge of +1 came out unstable beside a stable open one, from whose structure it wasn't started. So a lower form or spin of it may have been missed, and its energy and levels aren't settled. That charge may be the lowest in mid-gap, so the energy there isn't settled. The hybrid ran only on its structures, so a level beside a charge of +1 isn't settled here either.", "As the Fermi level rises through the gap, the defect's charge seems to go from +3 to +2, then −1. (+3/+2) lies 1.12 eV above the valence-band top and 2.48 eV below the conduction-band bottom. (+2/−1) isn't settled, and came out 1.87 eV above the valence-band top and 1.73 eV below the conduction-band bottom. It takes more than one electron at once (negative U), and there the charge +1 lies 0.18 eV higher and 0 lies 0.18 eV higher.", "Counting from the valence-band top, the study from r²SCAN's energies, in the same gap, has (+3/+2) at 1.07 eV; (+2/−1) at 1.77 eV. Not all of that study's levels are settled.", "At a charge of −1, it has 1 V at 1.70 Å and 1 Ta at 1.92 Å, where O had 1 V at 1.72 Å and 1 Ta at 1.96 Å. At a charge of +2, with one unpaired electron and 56% of the atoms' spin on one N, it has 1 O at 1.33 Å and 1 Ta at 2.14 Å, where O had 1 V at 1.72 Å and 1 Ta at 1.96 Å (of which 1 V is now 2.00 Å away), and lies 0.9 Å off the site, and one O atom has moved 0.9 Å towards the defect's site. At a charge of +3, it has 1 O at 1.24 Å, where O had 1 V at 1.72 Å and 1 Ta at 1.96 Å (of which 1 Ta is now 2.25 Å away and 1 V is now 2.12 Å away), and lies 1.0 Å off the site, and one O atom has moved 1.4 Å off its site.", "At a charge of +3, HSE06 leaves a force of 2.4 eV/Å, net of any in the perfect cell, on an atom, so that state might gain up to some tenths of an eV by relaxing.", "No charge more positive than +3 was calculated, though it may reach one, so a level may be missing. Only the nearest neighbours are listed, so longer bonds may be left out."]}, "run_times": {"this_property": ["Our DFT code, HSE06 single point (56 atoms, 8 k-points): 3.6 min on 32 vCPUs (AMD EPYC).", "Our DFT code, r²SCAN single point with band energies (56 atoms, 30 k-points, bands at 4 k-points): 22 s on 16 vCPUs (AMD EPYC).", "Our DFT code, r²SCAN DFPT Γ-point phonons, permittivity and Born charges with their ground state (56 atoms, 16 k-points, further k-points of its own for the field's response): 8.1 min on 16 vCPUs (AMD EPYC).", "pydefect, finite-size charge corrections, 33 runs: 2 to 8 s each on 4 vCPUs, summing to 98 s.", "Its runs, timed or not, include those on the perfect crystal, and the semilocal search for the defect's structures."]}}